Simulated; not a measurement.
{"formula": "Mg7Rh2Sn2", "space_group": "Immm", "property": "electric field gradients and quadrupole couplings", "method": {"name": "r²SCAN", "program": "dft", "known_error": "In our tests on 74 crystals, 83 quadrupole couplings of various elements lay typically 10% from the measured ones, and within 25% four times in five, though small ones can be far off."}, "notes": ["The gradients are for atoms at rest. Vzz is the tensor's principal value of largest size. A coupling is the size of eQVzz/h, for the isotope's tabulated quadrupole moment Q (Stone, IAEA, INDC(NDS)-0833, 2021). A site's number counts its element's sites in the structure's order.", "Spin–orbit coupling is left out, which can move the gradients at and beside Sn. In our tests it moved some heavy elements' by next to nothing, and Bi's in Bi₂Se₃ by over half."], "caution": "Some of these results are doubtful; see the notes after them.", "values": {"sites": {"Mg1": {"Vzz_1e21_V_per_m2": 1.95, "asymmetry": 0.25, "Vzz_axis": "along c", "isotope": "25Mg", "quadrupole_coupling_size_MHz": 9.38, "highest_NQR_line_MHz": 2.78}, "Mg2": {"Vzz_1e21_V_per_m2": 1.11, "asymmetry": 0.73, "Vzz_axis": "along a", "isotope": "25Mg", "quadrupole_coupling_size_MHz": 5.36, "highest_NQR_line_MHz": 1.48}, "Mg3": {"Vzz_1e21_V_per_m2": 1.56, "asymmetry": 0.79, "Vzz_axis": "at 72° to its shortest bond (to Rh)", "isotope": "25Mg", "quadrupole_coupling_size_MHz": 7.48, "highest_NQR_line_MHz": 2.05}, "Rh": {"Vzz_1e21_V_per_m2": 1.44, "asymmetry": 0.51}, "Sn": {"Vzz_1e21_V_per_m2": 7.48, "asymmetry": 0.43}}}, "structure": {"cell": {"a": 4.546, "b": 8.87, "c": 10.655}, "sites": [["Mg", "2a", 0, 0, 0], ["Mg", "4j", 0.5, 0, 0.1517], ["Mg", "8l", 0, 0.2732, 0.1423], ["Rh", "4h", 0, 0.2548, 0.5], ["Sn", "4i", 0, 0, 0.3486]], "relaxed_in": "r²SCAN", "starting_structure": "a calculated one from the Alexandria database"}, "ground_state": {"method": "r²SCAN", "program": "dft", "energy_above_hull_meV_per_atom": 68, "magnetic_order": "none"}, "notes_on_the_results": {"notes": ["At Rh and Sn, a coarser mesh of k-points may change the gradient by up to a quarter, or by 0.04 × 10²¹ V/m² where it is small."]}, "run_times": {"this_property": ["r²SCAN single point with electric field gradients (11 atoms, 864 k-points): 12 s on 16 vCPUs (AMD EPYC).", "r²SCAN single point with electric field gradients (11 atoms, 432 k-points): 27 s on 4 vCPUs (AMD EPYC).", "Together these used 5.0 vCPU-minutes."]}}